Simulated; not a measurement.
{"formula": "NbRhGe", "space_group": "Pnma", "property": "Seebeck coefficient against doping and temperature", "of": {"carriers": "holes"}, "method": {"name": "Boltzmann equation at a constant relaxation time, on r²SCAN's bands with spin–orbit coupling", "program": "The DFT code and BoltzTraP2 26.3.1", "known_error": "In our tests on six undoped semimetals at 300 K, it had the wrong sign in four, and missed the measured coefficients by 9 to 177 μV/K. In later tests with the DFT code on ScAs and WSi₂, whose bands overlap by over 1 eV, it had the right signs, and missed their small coefficients by up to 7 μV/K. Our only test on a doped crystal whose bands overlap by over 0.1 eV in r²SCAN was Cu₃SbSe₄, which is really a semiconductor, and there it missed measured coefficients by up to 340 μV/K."}, "notes": ["BoltzTraP2 interpolated the bands from 785 k-points that symmetry leaves distinct, and misses further points near the edges by about 4 meV.", "Each mass is that of one parabolic band with as many holes and the same conductivity or Seebeck coefficient. Those are of the holes alone, and count the undoped crystal's own among them.", "The values without an axis are for grains of all orientations side by side.", "While one sign of carrier conducts, the coefficient depends on how the relaxation time changes with energy, and not on its length. The second set of values has scattering in proportion to the density of states, which in doped crystals missed measurements by more, nearly always falling short, and sometimes had the wrong sign. Among undoped semimetals it had the measured sign in CoSi, NbP, NbAs, TaAs and ScAs, but on r²SCAN's bands not in Fe₂VAl.", "Doping only moves the Fermi level in the static crystal's bands, which is crude at 10²¹ per cm³. Phonon drag and polarons are left out, and whether the crystal can be so doped or so heated isn't calculated."], "caution": "Some of these results are doubtful; see the notes after them.", "structure": {"cell": {"a": 6.471, "b": 3.838, "c": 7.434}, "sites": [["Nb", "4c", 0.0275, 0.25, 0.1784], ["Rh", "4c", 0.1431, 0.25, 0.562], ["Ge", "4c", 0.261, 0.25, 0.8761]], "relaxed_in": "r²SCAN", "starting_structure": "a calculated one from the Materials Project"}, "values": {"net_doping_per_cm3": [1e+18, 1e+19, 1e+20, 1e+21], "seebeck_coefficient_microvolt_per_K": {"300 K": [17, 17, 18, 18], "600 K": [15, 15, 17, 29], "900 K": [13, 13, 15, 30]}, "seebeck_coefficient_with_scattering_by_density_of_states_microvolt_per_K": {"300 K": [-7, -7, -5, -12], "600 K": [-16, -16, -17, -22], "900 K": [-13, -13, -14, -22]}, "seebeck_coefficient_by_axis_microvolt_per_K": {"a": {"300 K": [20, 20, 21, 21], "600 K": [28, 28, 30, 37], "900 K": [29, 29, 31, 39]}, "b": {"300 K": [13, 13, 15, 17], "600 K": [6, 6, 9, 25], "900 K": [3, 3, 5, 24]}, "c": {"300 K": [18, 18, 19, 13], "600 K": [14, 14, 16, 24], "900 K": [9, 9, 11, 29]}}, "conductivity_over_relaxation_time_1e18_per_ohm_m_s": {"300 K": [49, 49, 50, 59], "600 K": [52, 52, 53, 58], "900 K": [57, 57, 58, 61]}, "conductivity_over_relaxation_time_by_axis_1e18_per_ohm_m_s": {"a": {"300 K": [49, 49, 50, 61], "600 K": [52, 52, 52, 61], "900 K": [55, 55, 56, 61]}, "b": {"300 K": [60, 60, 61, 72], "600 K": [66, 66, 66, 72], "900 K": [74, 74, 74, 77]}, "c": {"300 K": [37, 37, 38, 44], "600 K": [39, 39, 39, 43], "900 K": [43, 43, 43, 45]}}, "undoped_seebeck_coefficient_microvolt_per_K": {"300 K": 17, "600 K": 15, "900 K": 13}, "undoped_seebeck_coefficient_with_scattering_by_density_of_states_microvolt_per_K": {"300 K": -7, "600 K": -16, "900 K": -13}, "undoped_seebeck_coefficient_by_axis_microvolt_per_K": {"a": {"300 K": 20, "600 K": 28, "900 K": 29}, "b": {"300 K": 13, "600 K": 6, "900 K": 3}, "c": {"300 K": 18, "600 K": 14, "900 K": 9}}, "undoped_conductivity_over_relaxation_time_1e18_per_ohm_m_s": {"300 K": 49, "600 K": 52, "900 K": 57}, "undoped_conductivity_over_relaxation_time_by_axis_1e18_per_ohm_m_s": {"a": {"300 K": 49, "600 K": 52, "900 K": 55}, "b": {"300 K": 60, "600 K": 66, "900 K": 74}, "c": {"300 K": 37, "600 K": 39, "900 K": 43}}, "undoped_carriers_of_each_sign_per_cm3": {"300 K": 4.6e+20, "600 K": 6.4e+20, "900 K": 9.5e+20}, "fermi_level_below_the_valence_band_top_eV": {"300 K": [0.17, 0.17, 0.18, 0.24], "600 K": [0.16, 0.16, 0.17, 0.23], "900 K": [0.15, 0.15, 0.16, 0.21]}, "conductivity_mass_in_electron_masses": {"300 K": [0.6, 0.6, 0.61, 0.78], "600 K": [0.79, 0.79, 0.81, 0.96], "900 K": [1.1, 1.1, 1.1, 1.2]}, "seebeck_mass_in_electron_masses": {"300 K": [2.1, 2.1, 2.1, 1.8], "600 K": [2.1, 2.1, 2.1, 2.1], "900 K": [2.2, 2.2, 2.2, 2.3]}, "highest_power_factor_over_relaxation_time_1e10_W_per_m_K2_s": {"300 K": 2.0, "600 K": 4.9, "900 K": 5.7}, "doping_at_that_power_factor_per_cm3": {"300 K": 5e+20, "600 K": 1e+21, "900 K": 1e+21}, "seebeck_coefficient_at_that_power_factor_microvolt_per_K": {"300 K": 19, "600 K": 29, "900 K": 30}, "overlap_of_these_bands_eV": 0.38}, "ground_state": {"method": "r²SCAN", "program": "dft", "energy_above_hull_meV_per_atom": 0, "magnetic_order": "none"}, "notes_on_the_results": {"notes": ["The undoped crystal's own electrons and holes change the coefficient by 10 μV/K or more up to 10²¹ per cm³ at 300 K, up to 10²¹ at 600 K and up to 10²¹ at 900 K, and the second set's often at heavier doping and lower temperature too. Those values hang on the overlap, and on giving electrons and holes the same relaxation time. HSE06 gives these bands no gap.", "The bands have an overlap of 0.38 eV, against an overlap of 0.39 eV without spin–orbit coupling. A narrow gap or an overlap can change much with the method, and these results with it.", "Within 0.3 eV of their top, the valence bands have maxima at Γ (one valley), at a point near k = (0, 0, 0.37) (2 valleys, 0.10 eV lower), at a point near k = (0.25, 0.14, 0.19) (8 valleys, 0.10 eV lower), at a point near k = (0.25, 0, 0) (2 valleys, 0.18 eV lower) and further off at other points. Here k is in the reciprocal axes of the conventional cell. Valleys with a barrier of under 15 meV between them count as one.", "If the real crystal has a gap, even HSE06 may leave it too narrow or closed, since the structure was relaxed without one, which can move the bonds that set it.", "The undoped values hang on the overlap, and the coefficient above all on the assumption that electrons and holes have the same relaxation time. At 300, 600 and 900 K the two sets disagree even in its sign, so the bands alone don't settle it.", "The highest power factor is sought among the dopings of 10¹⁷ to 10²¹ per cm³ that give the coefficient the carriers' own sign, and leave the Fermi level within 0.5 eV of the overlap. At 600 and 900 K it is still rising at one of those limits. At 300, 600 and 900 K its coefficient is under 100 μV/K in size, so the carriers' own conduction of heat would leave a poor thermoelectric."]}, "run_times": {"this_property": ["r²SCAN+SOC single point with band energies, 7 runs (12 atoms, 280 k-points): from 29 s (bands at 52 k-points) to 54 s (bands at 130 k-points) on 16 vCPUs (AMD EPYC), summing to 5.1 min.", "BoltzTraP2, band interpolation and Boltzmann transport (12 atoms, 16 bands, 785 irreducible k-points): 25 s on 4 vCPUs (AMD EPYC).", "BoltzTraP2, band interpolation and search for valleys (12 atoms, 16 bands, 785 irreducible k-points): 18 s on 4 vCPUs (AMD EPYC).", "Together these used 84 vCPU-minutes."]}}